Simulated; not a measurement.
{"film": "NiAl", "face": "NiAl(100)", "precursor": "Ni(acac)2", "co_reactants": ["AlH(CH3)2"], "abbreviations": {"Hacac": "acetylacetone (enol), C5H8O2", "acac": "acetylacetonate, C5H7O2"}, "about": "A calculated cycle of thermal atomic layer deposition (ALD), in growth on one face of the film itself, so it says nothing of nucleation on another material. Its values are calculated, and use a measurement only where they say so. The precursor and the process may never have been tried, and volatility wasn't calculated. * marks an adsorbed species, (g) a gas and (s) a solid. Formulas show which atoms are joined, and no multiple bonds.", "caveat": "In rev-vdW-DF2's tests of this slab with Cl, CO and an adatom, a finer k-mesh than the energies' moved an energy of adsorption by up to 0.02 eV (1.4%), a wider cell (where the site was the same) by 0.007 eV (0.4%), and more held layers by 0.03 eV (1.9%), where the percentages are of those energies' mean size.", "series": ["Thermal ALD on NiAl(100) with AlH(CH3)2, in which the metal's precursor changes", "Thermal ALD on NiAl(100) from Ni(acac)2, in which the co-reactant changes", "Thermal ALD from Ni(acac)2 and AlH(CH3)2, in which the film or its face changes"], "conditions": "Ni(acac)2 at 10 Pa for 2 s, then AlH(CH3)2 at 100 Pa for 10 s, each followed by 5 s in vacuum. Single AlH(CH3)2 units are in equilibrium with larger molecules, which are taken to land as such units with no barrier.", "method": {"slab": "The slab was cut from the crystal at rev-vdW-DF2's lattice (a = 2.881 Å), and is 8.6 Å thick, with its lowest 57% of atoms held and Al outermost. In rev-vdW-DF2 its surface energy is 26% above that of the lowest face that was tried, (110), at chemical potentials midway between those of the film's equilibria with its two neighbouring solids.", "dft": "Plane-wave PAW DFT in our DFT code. Each adsorbed fragment and each step was calculated alone on a slab about 11 to 14 Å wide. Learned potentials proposed poses and paths, and rev-vdW-DF2 gave the structures and the adsorbates' harmonic vibrations. r²SCAN+rVV10, optB88-vdW and RPBE are single points on those. optB88-vdW is close kin to rev-vdW-DF2, so their agreement shows little. RPBE has no dispersion, and can leave a molecule unbound on those structures, which acts as a false barrier to its landing, so its kinetics means little for bulky precursors.", "network": "The steps were listed by rule: the loss of each ligand, the scissions of small fragments, chosen transfers of H and of ligands, and the ways to volatile products. A step outside that list may be faster. A metal complex or silane that any of our cycles doses is taken only in the pose in which it lands, even where a step makes it on the face. Some have a form that is lower by 0.2 to about 2 eV, so such a step can be far too slow. A larger ligand breaks down only by the one or two routes that a rough search with the learned potential PET-MAD found easiest, and takes H in one order. That choice matters: for one Ru precursor, adding other cycles' carbon fragments cut the growth 7 to 600 times, and the precursor's own deposition thousands of times. The co-reactant by itself runs on all this cycle's steps, which depend on the precursor's ligands, so its own deposit, and whether growth counts as self-limited, can differ greatly between cycles on one face.", "rates": "Harmonic transition-state theory, on the adsorbates' own modes less a saddle's lowest, with those under 50 cm⁻¹ raised to that, and ideal gases with their full entropy. There's no tunnelling, and equivalent paths count once. Diffusion and a molecule's landing in its adsorbed state are assumed to have no barrier. An atom joins or leaves a solid, with no barrier, as a bare adatom. On a flat face a lone one usually lies well above the solid, so the last ligand may leave more easily at a real step or island. A metal atom can also do so with one of the face's O, as at a kink, and in a further run with one halogen. Either can give etching, which may or may not be real. Where DFT's layers of a compound film's own elements, or of Al or Zn, gather into islands, atoms also pass straight between those and the solids, which can speed etching as well as growth, though a step's values are a lone adatom's. Other atoms first have to leave theirs.", "simulation": "Our own mean-field rate equations, with 15 sites a nm² and nothing fitted to measurements, ran from the clean face for up to 100 cycles. Residues can go on building up for thousands, so even a growth that isn't marked as still changing may later fall, or stop. By-products never return, one with a metal, Si or B but no C or H leaves no faster than its vapour pressure in that functional allows (where it isn't also a reactant, and the calculated solids and 100 Pa of O2 can make it up; RPBE's is often many powers of ten above the others', and can give false etching), and the face keeps its structure. In a cycle, residues stay on top and block the face, and a solid that their chemical potentials favour is only noted. The precursor was also run by itself, on the steps that all its cycles on this face share, and once more with its metal's carbides, nitrides, oxides and phosphides free to grow and one atomic layer of the film within reach. Any carbon of its own can also become graphite, with no barrier, in a third such run, and in no other. In those three its own O, and its N except on a nitride, are crowded as its other fragments are. No other solid has a surface of its own, so the model can miss the growth of an oxide that ends a real window. The cycles ended sooner only where they repeated exactly, or were very slow to integrate. Any others are marked as still changing if their deposit varied by over 5% plus 0.005 atoms a nm² in the last 30, unless they swing. A swing's mean can depend on the time steps. The metal and each calculated compound of the film's two elements can grow, with no barrier to nucleation or to mixing, though a bare metal atom reaches a compound only through its pure solid, and one atomic layer of the earlier film can react in each cycle, or in the whole of a reactant's run by itself. Many windows rest on that depth. Bare foreign adatoms that are under 1e-20 a site name no solid, unless the face also holds islands of them, or bare carbon chains.", "crowding": "A fragment's binding weakens as in DFT's layers of it, or of one with the same two or more atoms other than H, and steeply beyond the densest, which a small cell can make too sharp for a large ligand. Any other, and NH3, is raised by the layer's spreading pressure times its van der Waals footprint, and if it's volatile by at most its binding. Any attraction in DFT's layers is left out, unless single atoms gather into islands. A gas with a calculated vapour pressure counts as volatile above 1e-4 Pa, a sharp switch that can itself start or stop the growth. Only this cycle's own layers lend their curves, so another cycle on this face may crowd the same fragment differently. A molecule that may lie on top of the layer takes almost no room, so one that evaporates slowly can pile up past a layer. A metal complex's saddle is raised as its reactants are, and any other by the mean of its two sides. There are no hydrogen bonds between unlike species, so NH3 and H2O are hindered too much. In 5678 of our rev-vdW-DF2 calculations of a fragment or a saddle in a layer of another, made after this rule was chosen, the mean rise was 0.52 eV, and 0.80 eV by this rule, whose mean error was 0.50 eV (77% of the rises' mean size). 40% of those layers were of O, CO, Cl or F, and 75% on pure metals. A full layer can jam, since a step's products need their whole size in it, which can give a false lack of growth. Growth can be very sensitive to those sizes: making one residue 7% smaller cut one cycle's a hundredfold, and giving fragments that differ only in H their own sizes, in place of one, moved some onsets by over 200 K, in several functionals alike. The model also assumes that H crowds only H, that bare metal atoms crowd only each other, that a co-reactant's own O, N, halogen, Si, B, Al or Zn species crowd only each other (but for O beside a halide or oxide precursor), and that all the rest crowd each other. In DFT's layers those groups do crowd each other. The assumption stands in for a real layer's defects and for reactions on top of it, so the groups' amounts can add up to more than a real face holds. One further run has a single group. Where a layer was calculated in two cells, and its lone fragment binds more strongly in the wider one than in the narrower, that gain is left out, as is any smaller repulsion."}, "checks_against_measurements": ["This model missed our pass mark against published processes (70% of each outcome right, and temperatures within 50 K, better than guessing their median and 75% in order). So did an earlier version, whose cases guided its changes. It ran at its own doses, on flat faces, and is fitted to no case, but wasn't built blind to any. Growth counted, self-limited or not, at any temperature that the paper tried, unless one foreign solid stayed favoured. The figures are rev-vdW-DF2's. Its new cases are too few for a pass. Of 6 processes that grew the metal, it grew it in 3, but all of those are just old cases with one more dose. In 6 that grew an oxide or a nitride, it grew no metal, but nothing else either. For 7 precursors, its temperatures of decomposition were a mean 219 K from the published ones (42% of the absolute temperature; +162 K with its sign), or 120 K (23%; +40 K) if their carbon can become graphite, against 85 K for guessing their median. Many of the published ones are only upper bounds, and one is disputed. On the old cases, which are no test of the changes, it grew the metal in 19 of the 24 that did (RPBE in 4, and rev-vdW-DF2 in 2 if every adsorbate crowds every other), and wrongly in 3 of the 11 that didn't. It was off by 78 K (16%; +58 K) in 18 lowest reported temperatures of growth, against 47 K for guessing, and by 267 K (50%; +255 K) in 8 of decomposition, or 126 K (24%; +37 K) with graphite, against 86 K. Temperatures outside 50 to 650 °C count as those ends, and without graphite 9 of the 15 precursors didn't decompose below 650 °C. Most of the processes that grew the metal burn the ligands of Ru, Rh or Ir, and none confirms the model's growth from a chloride, or of a silicide or an aluminide.", "The model also missed our pass mark on published processes for Co, Cu, Ni, Pt, W and four nitrides, with no silicide or aluminide among them. They were listed beforehand, but the model was then changed after runs on closely related cycles, and a few weren't calculated. In rev-vdW-DF2 it grew the metal in 13 of 15 that did (7 if every adsorbate crowds every other, and 4 in RPBE), though two of those were only a Cu precursor's own decomposition. The count stayed at 13 until more of nitrogen's steps were added, which made it 14, but that came after these results had been seen, so the gain is no test. It grew the metal in just 2 of 12 more that had been set aside as poorer tests. It grew a conducting nitride in 2 of 10 that did, and only from 450 °C. Of 28 that gave an oxide, another nitride or nothing, it wrongly grew the conductor in 11 (4 with that crowding), and nothing in 14. With O₂ or O₃ as the only co-reactant, all 12 processes of Co, Cu, Ni and W really gave oxides, but it gave the metal in 7. It was off by a mean 122 K (23% of the absolute temperature; +89 K with its sign) in 11 lowest reported temperatures of growth, most of all on the nitrides, against 79 K for guessing their median. In 11 temperatures of decomposition, many only bounds and none on Cu or Ni, it was off by 264 K (51%; +264 K), or 135 K (26%; +84 K) with graphite, against 66 K. Those figures count as 650 °C the 2 that didn't grow below that, and the 7 that didn't decompose (1 with graphite).", "Against the tabulated enthalpies of 26 whole reactions of 12 precursors (halides, carbonyls and RuO₄), for each molecule of precursor, the mean absolute error was 1.57 eV (47% of the mean size) in rev-vdW-DF2, 1.59 (47%) in r²SCAN+rVV10, 1.94 (57%) in optB88-vdW and 1.76 (52%) in RPBE. Every one was too far uphill in every method, so the methods' spread doesn't show this error. VASP repeated three of them in all but RPBE, and was a further 0.05 to 0.36 eV uphill (2% to 13% of the error). In rev-vdW-DF2, 93 differences between them of over 0.3 eV (5.1 on average) were 15% off, and 95% had the right sign. So rev-vdW-DF2 missed our pass mark (0.5 eV and 15%). For 3 that burn two precursors' ligands, the mean absolute error was 5.53 eV (8.9% of the mean size) in rev-vdW-DF2, 4.46 (7.1%) in r²SCAN+rVV10, 5.67 (9.1%) in optB88-vdW and 4.88 (7.8%) in RPBE. So rev-vdW-DF2 missed our pass mark (the same).", "Against 15 barriers of small molecules on Ru, Rh, Ir and NiAl, derived from measurements (three are those of functionals that match molecular beams, one of them RPBE), the mean absolute error was 0.41 eV (46% of the mean size) in rev-vdW-DF2, 0.50 (55%) in r²SCAN+rVV10, 0.35 (39%) in optB88-vdW and 0.16 (18%) in RPBE. On average rev-vdW-DF2 put the 7 from the gas 0.56 eV (77%) too low, the 5 splittings on the surface 0.29 eV (31%) too low and the 3 recombinations 0.28 eV (22%) too high. In rev-vdW-DF2, 29 differences between them of over 0.2 eV (0.87 on average) were 58% off, and 86% had the right sign. So rev-vdW-DF2 missed our pass mark (0.2 eV and 25%, with differences under 50% off and 85% right in sign). RPBE met it. Trends between faces are barely tested. No measured case had a halogen, a precursor or a large ligand, or was on Mo or a silicide.", "Against 9 binding energies of H, O and small molecules on Ru, Rh and Ir, derived from measurements, the mean absolute error was 0.33 eV (29% of the mean size) in rev-vdW-DF2, 0.49 (43%) in r²SCAN+rVV10, 0.33 (29%) in optB88-vdW and 0.29 (25%) in RPBE. In rev-vdW-DF2, all of them were too strong. RPBE's error is mostly that of NH₃ and two alkanes, which it binds too weakly or not at all. In rev-vdW-DF2, 7 differences between them of over 0.2 eV (0.61 on average) were 25% off, and 100% had the right sign. So rev-vdW-DF2 missed our pass mark (0.2 eV and 25%, with differences under 50% off and 85% right in sign). Trends between faces are barely tested. No measured case had a halogen, a precursor or a large ligand, or was on Mo or a compound."], "this_network": {"fragments": 80, "steps": {"with a saddle": 106, "with no saddle on their lowest proposed path": 3, "with an estimated top": 6}, "layers": 14}, "how_steps_are_given": "Each functional's list is the reaction energy and the barrier (electronic, in eV), and log10 of the rate constant per second at 200, 300 and 400 °C. All are for the bare face, and count from reactants that lie apart, so crowding changes them. A rate is the constant times each reactant's coverage, and a landing's is for one site at its dose's pressure. The bonds and the prefactor are rev-vdW-DF2's, and the prefactor goes with the electronic barrier at 300 °C. The lists of fastest steps rank only scissions, chosen transfers and desorption, and not additions or most other reverse steps, which may be faster.", "cycle": {"simulation": "rev-vdW-DF2's at 100 °C", "outcome": "the cycles deposit an excess of the co-reactant's metal, off the film's composition, with solid Al2O3 favoured; the co-reactant by itself, from the clean face, goes on depositing its own metal", "its last cycle's balance for each Ni atom, to two figures, without traces but with side reactions, which an endless supply of gas can make huge": "Ni(acac)2(g) + 49 [AlH(CH3)2]2(g) + 0.12 [AlH(CH3)2]3(g) + 6100 AlH(CH3)2(g) → 0.03 Ni2Al3(s) + 0.93 NiAl3(s) + 2000 Al(s) + 2 Al(acac)(CH3)2(g) + 4100 Al(CH3)3(g) + 3100 H2(g)", "doubt": "For its gases to leave at 100 °C, the model's crowding has to weaken their binding: Al(acac)(CH3)2's by at least 1.6 eV. On a real face they may stay, or react in another way.", "route": "One closed route along that cycle's net flows, for one unit of NiAl3. Others run beside it, so its net reaction needn't be the balance.", "net": {"reaction": "Ni(acac)2(g) + 11 AlH(CH3)2(g) → NiAl3(s) + 2 Al(acac)(CH3)2(g) + 6 Al(CH3)3(g) + 11/2 H2(g)", "electronic energy, and free energy at 200, 300 and 400 °C with each gas at 1 bar, in eV": {"rev-vdW-DF2": [-11.11, -10.48, -10.41, -10.34], "r²SCAN+rVV10": [-11.75, -11.12, -11.05, -10.98], "optB88-vdW": [-10.67, -10.05, -9.98, -9.91], "RPBE": [-10.2, -9.58, -9.51, -9.44]}, "agreement": "The functionals agree on the sign at 300 °C, where they differ by up to 1.54 eV, or 15% of its mean size.", "by_other_methods": {"about": "Enthalpy at 298 K, partly from measurement. The gases and the solid's free atoms are in each method, in Gaussians, with rev-vdW-DF2's vibrations. The atoms condense by their elements' measured enthalpies of sublimation (CRC Handbook, 2000), and a compound forms from its elements in rev-vdW-DF2. It has no spin–orbit coupling, whose lowering of a heavy atom would put deposition further downhill. No rate or simulation uses it. Against the tabulated enthalpies of 12 reductions of gaseous halides and oxides by H₂, the mean absolute error was 0.46 eV (20% of the mean size) in ωB97M-V, 0.55 (23%) in ωB97M(2) and 0.35 (15%) in CCSD(T). So ωB97M-V missed our pass mark (0.5 eV and 15%). On the 26 reactions by which the slabs' methods were checked, the mean absolute error was 0.72 eV (21% of the mean size) in ωB97M-V, 0.85 (25%) in ωB97M(2) and 0.32 (9.4%) in CCSD(T). On the 3 that burn ligands, the mean absolute error was 1.68 eV (2.7% of the mean size) in ωB97M-V, 1.68 (2.7%) in ωB97M(2) and 0.32 (2.1%) in CCSD(T) (on the 1 that gave a value). No scored case had Rh or Ir. The double hybrid ωB97M(2) can break down on Ni and Co complexes: it gives 4.0 eV for Ni(CO)4 → Ni + 4 CO, over twice CCSD(T)'s 1.9. No scored case had Co.", "enthalpy_at_25_°C_eV": {"CCSD(T)": -10.94, "ωB97M-V": -11.08, "ωB97M(2)": -10.37}}}, "doses": [{"dose": "Ni(acac)2", "sum": "Ni(acac)2(g) + 2 Al(CH3)* + 3 Al* → NiAl3(s) + 2 Al(acac)(CH3)*", "steps": [{"step": "Ni(acac)2(g) → Ni(acac)2*", "rev-vdW-DF2": [-6.69, 0.0, 3.7, 3.7, 3.6], "r²SCAN+rVV10": [-7.03, 0.0, 3.7, 3.7, 3.6], "optB88-vdW": [-6.88, 0.0, 3.7, 3.7, 3.6], "RPBE": [-3.77, 0.0, 3.7, 3.7, 3.6]}, {"step": "Ni(acac)2* → Ni(acac)* + acac*", "rev-vdW-DF2": [-0.8, 0.35, 9.2, 9.9, 10.3], "r²SCAN+rVV10": [-0.6, 0.47, 8.0, 8.8, 9.4], "optB88-vdW": [-0.92, 0.34, 9.4, 10.0, 10.4], "RPBE": [-0.91, 0.35, 9.2, 9.8, 10.3], "bonds_at_the_saddle": "Ni–O 2.77 Å", "log10_prefactor": 12.9}, {"step": "Ni(acac)* → Ni* + acac*", "rev-vdW-DF2": [-0.41, 0.23, 10.3, 10.7, 11.0], "r²SCAN+rVV10": [-0.22, 0.27, 9.9, 10.4, 10.7], "optB88-vdW": [-0.51, 0.23, 10.2, 10.7, 11.0], "RPBE": [-0.31, 0.22, 10.4, 10.8, 11.1], "bonds_at_the_saddle": "Ni–O 2.24 Å", "log10_prefactor": 12.7}, {"step": "Al(CH3)* + acac* → Al(acac)(CH3)*", "times": "2", "rev-vdW-DF2": [-0.06, 0.91, 3.3, 5.1, 6.4], "r²SCAN+rVV10": [-0.24, 0.91, 3.3, 5.1, 6.4], "optB88-vdW": [-0.1, 0.95, 3.0, 4.8, 6.1], "RPBE": [0.17, 0.88, 3.7, 5.4, 6.6], "bonds_at_the_saddle": "Al–O 3.38 Å", "log10_prefactor": 13.1}, {"step": "Ni* → Ni(s)", "reaction_energy_eV": {"rev-vdW-DF2": 0.21, "r²SCAN+rVV10": -0.05, "optB88-vdW": 0.28, "RPBE": 0.38}}, {"step": "1/3 Ni(s) + Al* → 1/3 NiAl3(s)", "times": "3", "reaction_energy_eV": {"rev-vdW-DF2": -0.03, "r²SCAN+rVV10": -0.04, "optB88-vdW": 0.03, "RPBE": -0.04}}]}, {"dose": "AlH(CH3)2", "sum": "2 Al(acac)(CH3)* + 11 AlH(CH3)2(g) → 2 Al(acac)(CH3)2(g) + 6 Al(CH3)3(g) + 2 Al(CH3)* + 3 Al* + 11/2 H2(g)", "steps": [{"step": "AlH(CH3)2(g) → AlH(CH3)2*", "times": "11", "rev-vdW-DF2": [-2.17, 0.0, 3.7, 4.8, 4.9], "r²SCAN+rVV10": [-2.44, 0.0, 2.7, 4.1, 4.8], "optB88-vdW": [-2.15, 0.0, 3.6, 4.7, 4.9], "RPBE": [-1.47, 0.0, 4.6, 5.0, 4.9]}, {"step": "AlH(CH3)2* → Al(CH3)2* + H*", "times": "6", "rev-vdW-DF2": [-0.11, 0.43, 9.4, 10.1, 10.6], "r²SCAN+rVV10": [-0.07, 0.52, 8.3, 9.2, 9.9], "optB88-vdW": [-0.13, 0.42, 9.4, 10.1, 10.6], "RPBE": [-0.17, 0.42, 9.4, 10.1, 10.6], "bonds_at_the_saddle": "Al–H 3.35 Å", "log10_prefactor": 13.8}, {"step": "AlH(CH3)2* → AlH(CH3)* + CH3*", "times": "5", "rev-vdW-DF2": [-0.66, 0.0, 12.6, 12.6, 12.6], "r²SCAN+rVV10": [-0.63, 0.02, 12.4, 12.4, 12.4], "optB88-vdW": [-0.71, 0.0, 12.7, 12.7, 12.7], "RPBE": [-0.81, 0.0, 12.7, 12.7, 12.6], "bonds_at_the_saddle": "Al–C 2.36 Å", "log10_prefactor": 12.6}, {"step": "AlH(CH3)* → Al(CH3)* + H*", "times": "2", "rev-vdW-DF2": [-0.27, 0.37, 9.7, 10.3, 10.8], "r²SCAN+rVV10": [-0.23, 0.46, 8.7, 9.5, 10.1], "optB88-vdW": [-0.31, 0.37, 9.7, 10.4, 10.8], "RPBE": [-0.34, 0.35, 9.9, 10.5, 10.9], "bonds_at_the_saddle": "Al–H 2.79 Å", "log10_prefactor": 13.6}, {"step": "AlH(CH3)* → AlH* + CH3*", "times": "3", "rev-vdW-DF2": [-0.22, 0.72, 4.8, 6.0, 6.9], "r²SCAN+rVV10": [-0.16, 0.81, 3.7, 5.2, 6.2], "optB88-vdW": [-0.27, 0.71, 4.9, 6.1, 7.0], "RPBE": [-0.18, 0.88, 3.0, 4.6, 5.7], "bonds_at_the_saddle": "Al–C 3.27 Å", "log10_prefactor": 12.3}, {"step": "Al(acac)(CH3)* + CH3* → Al(acac)(CH3)2*", "times": "2", "rev-vdW-DF2": [0.62, 0.95, 0.8, 2.6, 3.9], "r²SCAN+rVV10": [0.6, 0.88, 1.5, 3.2, 4.4], "optB88-vdW": [0.7, 1.07, -0.5, 1.6, 3.0], "RPBE": [0.71, 1.05, -0.3, 1.7, 3.2], "bonds_at_the_saddle": "Al–C 2.11 Å", "log10_prefactor": 11.0}, {"step": "Al(acac)(CH3)2* → Al(acac)(CH3)2(g)", "times": "2", "rev-vdW-DF2": [3.18, 3.18, -13.1, -7.2, -3.1], "r²SCAN+rVV10": [3.52, 3.52, -16.7, -10.2, -5.7], "optB88-vdW": [3.32, 3.32, -14.6, -8.4, -4.1], "RPBE": [1.17, 1.17, 8.3, 10.5, 11.9], "log10_prefactor": 20.8}, {"step": "Al(CH3)2* + CH3* → Al(CH3)3*, with no saddle by assumption", "times": "6", "note": "Many starts of Al(CH3)3* fell apart as they relaxed on the learned potential PET-MAD, so the simulation lets it split and rejoin with no saddle, beside any path that has one. DFT didn't test that.", "reaction_energy_eV": {"rev-vdW-DF2": 0.74, "r²SCAN+rVV10": 0.69, "optB88-vdW": 0.77, "RPBE": 0.96}}, {"step": "Al(CH3)3* → Al(CH3)3(g)", "times": "6", "rev-vdW-DF2": [1.49, 1.49, 3.5, 6.1, 7.9], "r²SCAN+rVV10": [1.74, 1.74, 0.9, 3.9, 6.0], "optB88-vdW": [1.47, 1.47, 3.7, 6.2, 8.0], "RPBE": [0.5, 0.5, 13.0, 13.1, 13.1], "log10_prefactor": 19.2}, {"step": "AlH* → Al* + H*", "times": "3", "rev-vdW-DF2": [-0.28, 0.42, 8.7, 9.4, 10.0], "r²SCAN+rVV10": [-0.34, 0.47, 8.2, 9.1, 9.7], "optB88-vdW": [-0.27, 0.46, 8.3, 9.1, 9.7], "RPBE": [-0.15, 0.58, 7.0, 8.1, 8.8], "bonds_at_the_saddle": "Al–H 2.79 Å", "log10_prefactor": 13.2}, {"step": "2 H* → H2*", "times": "11/2", "rev-vdW-DF2": [1.0, 1.2, 0.7, 2.9, 4.5], "r²SCAN+rVV10": [1.13, 1.35, -0.9, 1.6, 3.4], "optB88-vdW": [1.07, 1.28, -0.2, 2.2, 3.9], "RPBE": [0.84, 1.16, 1.1, 3.3, 4.8], "bonds_at_the_saddle": "H–H 0.83 Å", "log10_prefactor": 13.5}, {"step": "H2* → H2(g)", "times": "11/2", "rev-vdW-DF2": [0.04, 0.04, 11.3, 11.2, 11.1], "r²SCAN+rVV10": [0.03, 0.03, 11.4, 11.3, 11.2], "optB88-vdW": [0.05, 0.05, 11.2, 11.1, 11.0], "RPBE": [0.0, 0.0, 11.7, 11.5, 11.4], "log10_prefactor": 11.5}]}]}, "competing_reactions": {"fastest_steps_of_each_reactant_and_ligand": {"Ni(acac)2*": [{"step": "Ni(acac)2* → Ni(acac)* + acac*", "values": "as above"}, {"step": "Ni(acac)2* → Ni(CH3C(O)CHC(CH2)O)(acac)* + H*", "rev-vdW-DF2": [-0.5, 0.84, 5.4, 6.7, 7.6], "r²SCAN+rVV10": [-0.54, 0.96, 4.1, 5.6, 6.7], "optB88-vdW": [-0.58, 0.81, 5.7, 6.9, 7.7], "RPBE": [-0.48, 0.92, 4.6, 6.0, 7.0], "bonds_at_the_saddle": "C–H 1.67 Å", "log10_prefactor": 14.0}, {"step": "Ni(acac)2* + H* → Ni(acac)* + Hacac*", "note": "Its top isn't a converged saddle, but is held where a learned potential's was.", "rev-vdW-DF2": [0.01, -14.9, -9.9, -6.5], "r²SCAN+rVV10": [0.09, 2.7, -15.6, -10.5, -7.0], "optB88-vdW": [0.08, 2.75, -16.1, -11.0, -7.3], "RPBE": [-0.29, 2.56, -14.1, -9.2, -5.9], "log10_prefactor": 13.2}, {"step": "Ni(acac)2* → Ni(acac)2(g)", "rev-vdW-DF2": [6.69, 6.69, -50.5, -37.9, -29.1], "r²SCAN+rVV10": [7.03, 7.03, -54.1, -40.9, -31.6], "optB88-vdW": [6.88, 6.88, -52.5, -39.6, -30.5], "RPBE": [3.77, 3.77, -19.4, -12.2, -7.3], "log10_prefactor": 20.9}], "AlH(CH3)2*": [{"step": "AlH(CH3)2* → AlH(CH3)* + CH3*", "values": "as above"}, {"step": "AlH(CH3)2* → Al(CH3)2* + H*", "values": "as above"}, {"step": "AlH(CH3)2* → AlH(CH3)2(g)", "rev-vdW-DF2": [2.17, 2.17, -4.7, -0.8, 1.9], "r²SCAN+rVV10": [2.44, 2.44, -7.5, -3.2, -0.1], "optB88-vdW": [2.15, 2.15, -4.4, -0.6, 2.1], "RPBE": [1.47, 1.47, 2.8, 5.3, 7.1], "log10_prefactor": 18.3}], "acac*": [{"step": "acac* → CH3CCHC(CH3)O* + O*", "rev-vdW-DF2": [-0.98, 0.25, 10.6, 11.0, 11.4], "r²SCAN+rVV10": [-1.04, 0.26, 10.5, 11.0, 11.3], "optB88-vdW": [-1.03, 0.19, 11.3, 11.6, 11.8], "RPBE": [-1.25, 0.22, 10.9, 11.3, 11.6], "bonds_at_the_saddle": "C–O 2.06 Å", "log10_prefactor": 13.3}, {"step": "acac* → CH3C(CH)O* + CH3CO*", "rev-vdW-DF2": [-0.49, 0.42, 9.3, 10.2, 10.8], "r²SCAN+rVV10": [-0.61, 0.32, 10.4, 11.1, 11.5], "optB88-vdW": [-0.53, 0.43, 9.3, 10.1, 10.7], "RPBE": [-0.87, 0.11, 12.7, 12.9, 13.1], "bonds_at_the_saddle": "C–C 2.23 Å", "log10_prefactor": 13.9}, {"step": "acac* → CH3C(O)CHC(CH2)O* + H*", "rev-vdW-DF2": [-0.83, 0.74, 6.4, 7.5, 8.4], "r²SCAN+rVV10": [-0.97, 0.8, 5.8, 7.1, 8.0], "optB88-vdW": [-0.81, 0.78, 6.0, 7.2, 8.1], "RPBE": [-0.76, 0.73, 6.5, 7.6, 8.4], "bonds_at_the_saddle": "C–H 1.58 Å", "log10_prefactor": 14.1}], "CH3*": [{"step": "CH3* → CH2* + H*", "rev-vdW-DF2": [-0.2, 1.3, -0.3, 1.8, 3.4], "r²SCAN+rVV10": [-0.18, 1.35, -0.9, 1.4, 2.9], "optB88-vdW": [-0.26, 1.34, -0.7, 1.5, 3.0], "RPBE": [-0.08, 1.41, -1.5, 0.8, 2.5], "bonds_at_the_saddle": "C–H 1.59 Å", "log10_prefactor": 13.2}, {"step": "CH3* → CH3(g)", "rev-vdW-DF2": [2.71, 2.71, -12.1, -7.3, -4.0], "r²SCAN+rVV10": [2.61, 2.61, -11.1, -6.5, -3.3], "optB88-vdW": [2.72, 2.72, -12.2, -7.4, -4.1], "RPBE": [2.31, 2.31, -7.9, -3.9, -1.0], "log10_prefactor": 16.5}]}, "the_precursor_alone": {"about": "One dose and purge of the precursor on the clean face at 400 °C, in rev-vdW-DF2's simulation.", "gases_given_off_less_taken_up_per_nm2": {"H2(g)": 4.8, "Ni(acac)2(g)": -2.6, "CH3CCH(g)": 1.7, "CH3CHO(g)": 1.0, "C2H2(g)": 0.71, "CH2CCHCCH(g)": 0.49}, "left_on_each_nm2": {"O*": 6.8, "Ni*": 3.9, "CHCCHCC*": 1.7, "Al(acac)*": 1.3}, "doubt": "For its gases to leave at 400 °C, the model's crowding has to weaken their binding: CH2CCHCCH's by at least 1.7 eV. On a real face they may stay, or react in another way.", "one_of_its_routes": "2 NiAl(s) + Ni(acac)2(g) → 2 Al(acac)* + 3 Ni*", "steps": [{"step": "Ni(acac)2(g) → Ni(acac)2*", "values": "as above"}, {"step": "Ni(acac)2* → Ni(acac)* + acac*", "values": "as above"}, {"step": "Ni(acac)* → Ni* + acac*", "values": "as above"}, {"step": "Al* + acac* → Al(acac)*", "times": "2", "note": "Its top is the highest of several saddles.", "rev-vdW-DF2": [0.66, 1.05, 2.2, 4.2, 5.7], "r²SCAN+rVV10": [0.66, 1.21, 0.5, 2.8, 4.5], "optB88-vdW": [0.73, 1.06, 2.1, 4.2, 5.6], "RPBE": [0.7, 1.08, 1.9, 4.0, 5.5], "bonds_at_the_saddle": "Al–O 1.88 Å", "log10_prefactor": 13.5}, {"step": "1/4 Ni3Al4(s) → 3/4 Ni(s) + Al*", "times": "8/3", "reaction_energy_eV": {"rev-vdW-DF2": 0.59, "r²SCAN+rVV10": 0.63, "optB88-vdW": 0.53, "RPBE": 0.58}}, {"step": "Ni(s) → Ni*", "times": "2", "reaction_energy_eV": {"rev-vdW-DF2": -0.21, "r²SCAN+rVV10": 0.05, "optB88-vdW": -0.28, "RPBE": -0.38}}, {"step": "3 NiAl(s) + Al* → Ni3Al4(s)", "times": "2/3", "reaction_energy_eV": {"rev-vdW-DF2": 0.03, "r²SCAN+rVV10": 0.0, "optB88-vdW": 0.02, "RPBE": 0.04}}]}, "by_thermodynamics": {"about": "Each reactant's most favourable overall reaction by itself or with the film, whatever its rate, among the calculated solids and this network's gases, by rev-vdW-DF2's free energy at 300 °C.", "Ni(acac)2": {"reaction": "49/6 NiAl(s) + Ni(acac)2(g) → 11/6 Ni5Al3(s) + 4/3 Al2O3(s) + 13/2 C(s) + 7/2 CH4(g)", "electronic energy, and free energy at 200, 300 and 400 °C with each gas at 1 bar, in eV": {"rev-vdW-DF2": [-14.04, -14.95, -15.09, -15.22], "r²SCAN+rVV10": [-14.56, -15.47, -15.61, -15.74], "optB88-vdW": [-14.87, -15.79, -15.92, -16.05], "RPBE": [-11.12, -12.04, -12.17, -12.3]}, "agreement": "The functionals agree on the sign at 300 °C, where they differ by up to 3.75 eV, or 26% of its mean size."}, "AlH(CH3)2": {"reaction": "2 NiAl(s) + AlH(CH3)2(g) → Ni2Al3(s) + 1/4 C(s) + 7/4 CH4(g)", "electronic energy, and free energy at 200, 300 and 400 °C with each gas at 1 bar, in eV": {"rev-vdW-DF2": [-2.04, -1.97, -1.98, -1.99], "r²SCAN+rVV10": [-2.14, -2.07, -2.08, -2.09], "optB88-vdW": [-1.98, -1.91, -1.92, -1.93], "RPBE": [-1.93, -1.87, -1.88, -1.88]}, "agreement": "The functionals agree on the sign at 300 °C, where they differ by up to 0.20 eV, or 10% of its mean size."}}, "decomposition_in_the_gas": {"method": "Single points in Gaussian bases in our DFT code, on PBE0-D3(BJ) structures, for the single steps that a search with the learned potential OrbMol-v2 found likeliest. Saddles have transition-state theory's rates, and bonds that break without one a ceiling, from rejoining at every collision. The rates are for 10 Pa of the vapour in 100 Pa of N2, and are forward ones alone, so less is lost where the products rejoin. Surfaces, chains and routes of several steps aren't counted, and can be far faster. Against 5 measured rates of silanes' and aluminium alkyls' eliminations at high pressure, the rates were off by a mean factor of 18.1 in ωB97M-V, 19.8 in PBE0-D3(BJ) and 86.0 in r²SCAN-D4. As free-energy barriers, in ωB97M-V, 8 differences between them of over 0.2 eV (0.68 on average) were 29% off, and 100% had the right sign. So ωB97M-V missed our pass mark (tenfold, with differences under 50% off and 85% right in sign). No transition metal's rate was checked, nor the slowing at low pressure. These rates aren't in the simulation.", "Ni(acac)2": {"fastest_at_400_°C": "Ni(acac)2 → Ni(acac)(CH3) + CH3C(O)CHCO", "doubts": ["Some of these results are doubtful; see the notes after them."], "log10 of a ceiling on the calculated channels' forward rate per second at 200, 300 and 400 °C": {"ωB97M-V": [-10.2, -6.0, -3.0], "PBE0-D3(BJ)": [-9.4, -5.3, -2.4], "r²SCAN-D4": [-10.0, -4.3, -0.3], "ωB97M(2)": [-12.4, -6.2, -1.9], "CCSD(T)": [-10.5, -4.7, -0.6]}, "notes_on_the_results": {"doubts": ["The fastest channel, Ni(acac)2 → Ni(acac)(CH3) + CH3C(O)CHCO, needs a change of spin, so its real rate may be lower by many powers of ten.", "ωB97M-V's barrier of Ni(acac)2 → Ni(acac)(CH3) + CH3C(O)CHCO is 31 kJ/mol above CCSD(T)'s 192 (both electronic), so the main value is unsure."]}}, "AlH(CH3)2": {"fastest_at_400_°C": "AlH(CH3)2 → AlH(CH3) + CH3", "log10 of a ceiling on the calculated channels' forward rate per second at 200, 300 and 400 °C": {"ωB97M-V": [-20.9, -14.0, -9.5], "PBE0-D3(BJ)": [-19.9, -12.5, -7.8], "r²SCAN-D4": [-18.8, -11.5, -6.9], "ωB97M(2)": [-21.1, -13.9, -9.3], "CCSD(T)": [-20.2, -13.2, -8.7]}, "notes_on_the_results": {"doubts": ["The splitting of Al2H2(CH3)4 or Al3H3(CH3)6 isn't counted as decomposition. In ωB97M-V, under 0.1% of the formula units in 10 Pa are single AlH(CH3)2 at 100 °C, and 99.9% at 400 °C. The total lacks their reactions with each other, and the oligomers' own channels."]}}}}, "simulated_growth": {"about": "Simulated every 25 °C. Growth is the metal's atoms a nm² in the last cycle, and counts from 0.15. It's unlimited, as in chemical vapour deposition, if it's over 30 or if a dose of the precursor by itself still deposits over a quarter as much after 200 to 1,900 s of it, on the shared steps, which lack any traps or routes that this cycle's add. That deposit may then still be changing, by tenfold or more. What one reactant deposits otherwise is named at about that share, and etching is a net loss of the metal. Such rates assume an endless supply of gas. Self-limited growth needn't be saturated, since the cycle may clear the residues that stop a reactant by itself. A window is where growth is self-limited, the metal's share of the deposit is within 9 at.% of the film's, the precursor doesn't go on depositing with its residues, and no foreign solid is named. One is named only if it's favoured at the end of every dose (in unlimited growth, of the precursor's), among the elements and the incomplete set of compounds, nearly all binary, that were calculated. The face also has to hold over one atom a nm² of each of its foreign elements, even if only in whole ligands, so a solid may be favoured within a window too. Of several, the one that gains most for each of its atoms is named, though another may be more stable. Where the cycles swing, and no solid passes that test in all of them, one that passes it in over half of them is named. All four functionals put every checked deposition from a halide, a carbonyl or RuO4 too far uphill, by about half of its enthalpy's mean size, so a lack of growth, or etching, may be false even where they agree.", "doubt": "As the precursor lands, a ligand already lets go of much of its hold on the metal, so its binding includes that, and its first barriers aren't those of the whole molecule. Whether a search finds such a form is partly chance, and can make similar precursors' binding differ by over 2 eV. The precursor's carbon has no sink in the model's main runs, so any that stays shuts the face, and limits the growth by assumption. A lack of deposition by the precursor alone, or a window's upper end, is therefore no sign that it's stable. In the other limit, if its carbon can also become graphite with no barrier, which may be too easy, the precursor alone still stops up to 650 °C in rev-vdW-DF2. Other residues, or fragments that don't reach bare C, can still shut the face, so that is no sign of stability either. Near or below the simulated amounts of O*, DFT's layers rebuild the face or react, so their saturation is unsure, and a real face may go on reacting.", "rev-vdW-DF2": {"outcomes": {"50 to 75 °C": "the cycles deposit an excess of the co-reactant's metal, with solid Al2O3 favoured; the co-reactant by itself, from the clean face, goes on depositing its own metal", "100 °C": "the cycles deposit an excess of the co-reactant's metal, off the film's composition, with solid Al2O3 favoured; the co-reactant by itself, from the clean face, goes on depositing its own metal", "125 to 150 °C": "the cycles deposit an excess of the co-reactant's metal, with solid Al2O3 favoured; the co-reactant by itself, from the clean face, goes on depositing its own metal", "175 to 200 °C": "the cycles deposit an excess of the co-reactant's metal, with solid C favoured; the co-reactant by itself, from the clean face, goes on depositing its own metal", "225 to 250 °C": "the cycles deposit an excess of the co-reactant's metal, off the film's composition, with solid C favoured; the co-reactant by itself, from the clean face, goes on depositing its own metal", "275 °C": "the cycles deposit an excess of the co-reactant's metal, off the film's composition, with solid Al2O3 favoured; the co-reactant by itself, from the clean face, goes on depositing its own metal", "300 to 350 °C": "the cycles deposit an excess of the co-reactant's metal, with solid Al2O3 favoured; the co-reactant by itself, from the clean face, goes on depositing its own metal", "375 to 525 °C": "the cycles deposit an excess of the co-reactant's metal, with solid C favoured; the co-reactant by itself, from the clean face, goes on depositing its own metal", "550 to 625 °C": "the cycles deposit an excess of the co-reactant's metal, off the film's composition, with solid C favoured; the co-reactant by itself, from the clean face, goes on depositing its own metal", "650 °C": "the cycles deposit an excess of the co-reactant's metal, with solid C favoured; the co-reactant by itself, from the clean face, goes on depositing its own metal"}, "°C": [100, 150, 200, 250, 300, 350, 400], "Ni in a cycle": [0.17, 0, 0, 0.49, 0.077, 0.0053, 0.0082], "Al in a cycle": [360, 1500, 5200, 88000, 540000, 840000, 1000000], "Ni from the precursor alone, with no sink for its carbon": [-0.024, 0, 0, 0, 0, 0, 0], "Ni from the precursor alone, if its residues can form solids, and its carbon graphite, with no barrier": [-0.024, 0, 0, 0, 0, 0, 0], "atoms from AlH(CH3)2 alone, in one dose after a long exposure of the clean face": [680, 8000, 54000, 220000, 560000, 840000, 1000000], "still_changing_in_the_last_cycle": "75 to 125, 225, 275 to 300 and 450 °C", "C left in broken ligands by its first dose": [11, 10, 10, 9.8, 9.5, 9.0, 8.5]}, "r²SCAN+rVV10": {"outcomes": {"50 °C": "no growth of NiAl, with solid Al2O3 favoured", "75 °C": "no growth of NiAl, with solid Al2O3 favoured; the co-reactant by itself, from the clean face, goes on depositing its own metal", "100 to 475 °C": "the cycles deposit an excess of the co-reactant's metal, with solid Al2O3 favoured; the co-reactant by itself, from the clean face, goes on depositing its own metal", "500 to 575 °C": "the cycles deposit an excess of the co-reactant's metal, with solid C favoured; the co-reactant by itself, from the clean face, goes on depositing its own metal", "600 to 650 °C": "the cycles deposit an excess of the co-reactant's metal, off the film's composition, with solid C favoured; the co-reactant by itself, from the clean face, goes on depositing its own metal"}, "°C": [100, 150, 200, 250, 300, 350, 400], "Ni in a cycle": [0.013, 0.037, 0, 0.011, 0.066, 0.0096, 0.0068], "Al in a cycle": [2.8, 120, 450, 4900, 92000, 470000, 1000000], "Ni from the precursor alone, with no sink for its carbon": [0, 0, 0, 0, 0, 0, 0], "Ni from the precursor alone, if its residues can form solids, and its carbon graphite, with no barrier": [0, 0, 0, 0, 0, 0, 0], "atoms from AlH(CH3)2 alone, in one dose after a long exposure of the clean face": [3.1, 140, 2600, 29000, 140000, 470000, 1000000], "still_changing_in_the_last_cycle": "50 to 75, 225 to 325 and 500 °C", "C left in broken ligands by its first dose": [12, 12, 10, 9.0, 8.8, 8.6, 8.3], "at_75_°C_where_the_cycles_give_no_growth": {"left_on_each_nm2": {"Al*": 11, "AlH2(CH3)*": 8.0, "H*": 7.3, "O*": 2.6}, "most_limiting_step": "None was confirmed. Making Ni(acac)2* → Ni(acac)* + acac* ten times faster both ways raises the growth a few cycles later from 0.00062 to 0.0057, the most of 1 tried that pile up no residue, but that gain fades. Over the last 20 of 200 more cycles the mean growth is 0.0012 with that haste, and 0.00094 without. No other step was followed so long."}}, "optB88-vdW": {"outcomes": {"50 °C": "no growth of NiAl, with solid Al2O3 favoured; the co-reactant by itself, from the clean face, goes on depositing its own metal", "75 °C": "growth, off the film's composition, with solid Al2O3 favoured; the co-reactant by itself, from the clean face, goes on depositing its own metal", "100 to 150 °C": "the cycles deposit an excess of the co-reactant's metal, off the film's composition, with solid Al2O3 favoured; the co-reactant by itself, from the clean face, goes on depositing its own metal", "175 °C": "the cycles deposit an excess of the co-reactant's metal, with solid Al2O3 favoured; the co-reactant by itself, from the clean face, goes on depositing its own metal", "200 to 275 °C": "the cycles deposit an excess of the co-reactant's metal, with solid C favoured; the co-reactant by itself, from the clean face, goes on depositing its own metal", "300 °C": "the cycles deposit an excess of the co-reactant's metal, off the film's composition, with solid Al2O3 favoured; the co-reactant by itself, from the clean face, goes on depositing its own metal", "325 to 350 °C": "the cycles deposit an excess of the co-reactant's metal, with solid Al2O3 favoured; the co-reactant by itself, from the clean face, goes on depositing its own metal", "375 to 650 °C": "the cycles deposit an excess of the co-reactant's metal, with solid C favoured; the co-reactant by itself, from the clean face, goes on depositing its own metal"}, "°C": [100, 150, 200, 250, 300, 350, 400], "Ni in a cycle": [0.3, 0.44, 0, 0, 0.29, 0, 0], "Al in a cycle": [51, 1300, 520, 5900, 120000, 260000, 350000], "Ni from the precursor alone, with no sink for its carbon": [0, 0, 0, 0, 0, 0, 0], "Ni from the precursor alone, if its residues can form solids, and its carbon graphite, with no barrier": [0, 0, 0, 0, 0, 0, 0], "atoms from AlH(CH3)2 alone, in one dose after a long exposure of the clean face": [100, 1300, 9800, 48000, 140000, 260000, 350000], "still_changing_in_the_last_cycle": "250 to 300 and 475 °C", "where_the_layer_swings_from_cycle_to_cycle_so_that_the_last_ones'_mean_is_given": "50 °C", "C left in broken ligands by its first dose": [11, 11, 6.9, 6.0, 5.9, 5.4, 5.6], "at_50_°C_where_the_cycles_give_no_growth": {"left_on_each_nm2": {"Al*": 14, "H*": 6.5, "AlH2(CH3)*": 5.5, "O*": 4.4}}}, "RPBE": {"outcomes": {"50 °C": "no growth of NiAl, with solid Al2O3 favoured; the co-reactant by itself, from the clean face, goes on depositing its own metal", "75 to 100 °C": "no growth of NiAl, with solid Al2O3 favoured", "125 °C": "no growth of NiAl, with solid Al2O3 favoured; the co-reactant by itself, from the clean face, goes on depositing its own metal", "150 °C": "the cycles deposit an excess of the co-reactant's metal, with solid Al2O3 favoured; the co-reactant by itself, from the clean face, goes on depositing its own metal", "175 to 450 °C": "the cycles deposit an excess of the co-reactant's metal, with solid C favoured; the co-reactant by itself, from the clean face, goes on depositing its own metal", "475 °C": "the cycles deposit an excess of the co-reactant's metal, off the film's composition, with solid C favoured; the co-reactant by itself, from the clean face, goes on depositing its own metal", "500 to 650 °C": "the cycles deposit an excess of the co-reactant's metal, with solid C favoured; the co-reactant by itself, from the clean face, goes on depositing its own metal"}, "°C": [100, 150, 200, 250, 300, 350, 400], "Ni in a cycle": [0, 0, 0, 0, 0, 0, 0.0051], "Al in a cycle": [0.043, 3.4, 61, 160, 3600, 22000, 52000], "Ni from the precursor alone, with no sink for its carbon": [0, 0, 0, 0, 0, 0, 0], "Ni from the precursor alone, if its residues can form solids, and its carbon graphite, with no barrier": [0, 0, 0, 0, 0, 0, 0], "atoms from AlH(CH3)2 alone, in one dose after a long exposure of the clean face": [0.091, 3.8, 65, 790, 6200, 31000, 64000], "still_changing_in_the_last_cycle": "100, 250 and 375 to 400 °C", "C left in broken ligands by its first dose": [11, 6.4, 4.5, 3.1, 3.3, 2.4, 0.92], "at_125_°C_where_the_cycles_give_no_growth": {"left_on_each_nm2": {"O*": 12, "Al*": 11, "Al(CH3)*": 5.7, "H*": 1.3}, "most_limiting_step": "The face is still slowly filling with O, of which the doses remove less than they bring."}}, "rev-vdW-DF2, if every adsorbate crowds every other": {"50 to 75 °C": "no growth of NiAl, with solid C favoured", "100 to 200 °C": "no growth of NiAl, with solid C favoured; the co-reactant by itself, from the clean face, goes on depositing its own metal", "225 to 275 °C": "no growth of NiAl, with solid Al2O3 favoured; the co-reactant by itself, from the clean face, goes on depositing its own metal", "300 to 350 °C": "the cycles deposit an excess of the co-reactant's metal, with solid C favoured; the co-reactant by itself, from the clean face, goes on depositing its own metal", "375 to 575 °C": "the cycles deposit an excess of the co-reactant's metal, with solid Al2O3 favoured; the co-reactant by itself, from the clean face, goes on depositing its own metal", "600 °C": "the cycles deposit an excess of the co-reactant's metal, off the film's composition, with solid Al2O3 favoured; the co-reactant by itself, from the clean face, goes on depositing its own metal", "625 to 650 °C": "the cycles deposit an excess of the co-reactant's metal, off the film's composition, with solid C favoured; the co-reactant by itself, from the clean face, goes on depositing its own metal"}}, "one_simulated_cycle": {"about": "Cycle 100 of rev-vdW-DF2's simulation at 100 °C, on each nm². Only the largest amounts are given.", "doses": [{"dose": "Ni(acac)2", "gases_given_off_less_taken_up": {"H2(g)": 0.34, "Ni(acac)2(g)": -0.17, "Al(acac)(CH3)2(g)": 0.15, "Al(CH3)3(g)": 0.032}, "left_after_its_purge": {"Al*": 12, "Al(CH3)*": 5.9, "O*": 5.0, "H*": 3.4, "CH3CCHCCH3*": 1.9, "Al(acac)(CH3)*": 0.19}, "change_in_solids": {"Al(s)": -0.28, "NiAl3(s)": 0.16}}, {"dose": "AlH(CH3)2", "gases_given_off_less_taken_up": {"AlH(CH3)2(g)": -1000, "Al(CH3)3(g)": 710, "H2(g)": 530, "[AlH(CH3)2]2(g)": -8.4, "Al(acac)(CH3)2(g)": 0.19, "[AlH(CH3)2]3(g)": -0.022, "AlH2(CH3)(g)": 0.0052}, "left_after_its_purge": {"Al*": 12, "Al(CH3)*": 6.5, "O*": 5.0, "H*": 4.0, "CH3CCHCCH3*": 1.9}, "change_in_solids": {"Al(s)": 360}}]}, "simulated_window_up_to_400_°C": {"rev-vdW-DF2": "none", "r²SCAN+rVV10": "none", "optB88-vdW": "none", "RPBE": "none", "agreement": "No functional has one.", "rev-vdW-DF2, if every adsorbate crowds every other": "none"}}